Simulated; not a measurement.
{"formula": "LaY4", "space_group": "I4/m", "property": "a calculation that gave no result", "of": {"calculation": "magnetocrystalline anisotropy", "settings": {"functional": "r2SCAN", "self-consistent": false}}, "method": {"name": "magnetocrystalline anisotropy, for the crystal as relaxed in r²SCAN", "program": "dft"}, "caution": "The crystal's structure or ground state is in some doubt; see the notes after the results.", "structure": {"cell": {"a": 8.145, "c": 5.184}, "sites": [["La", "2a", 0, 0, 0], ["Y", "8h", 0.2007, 0.4008, 0]], "relaxed_in": "r²SCAN", "starting_structure": "a calculated one from the Alexandria database"}, "ground_state": {"method": "r²SCAN", "program": "dft", "energy_above_hull_meV_per_atom": 75, "magnetic_order": "antiferromagnetic"}, "notes_on_the_results": {"notes": ["The anisotropy is not settled, since the spins' response to spin–orbit coupling could not be solved.", "The remaining notes are on the crystal's structure and ground state.", "Another structure of this formula, one from Alexandria in space group R-3m, lies 29 meV per atom below the crystal.", "DFT often gives a metal weak moments that the real one lacks, so this one's may not be real.", "In its magnetic order, a distortion strains the crystal by up to 0.6%, which is averaged out in the structure that is given."]}, "run_times": {"this_calculation": ["r²SCAN single point with force-theorem magnetic anisotropy, stopped by an error, 2 runs (5 atoms, 245 k-points, spin-polarised): 78 to 93 s each on 16 vCPUs (AMD EPYC)."]}}